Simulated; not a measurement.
{"formula": "NaZr2AsTe2", "space_group": "R-3m", "property": "surface energy and work function", "of": {"face": "(1 0 -1 1)", "terminations": ["Te, with Na at 0.92 Å, Zr at 1.35 Å and As at 2.65 Å beneath it as cut", "Te, with Zr at 1.35 Å and As at 2.65 Å beneath it as cut"]}, "method": {"name": "r²SCAN+rVV10 on a slab", "program": "dft", "known_error": "In our r²SCAN tests, work functions were 0.2 eV too low on average and up to 0.7 (37 faces of 16 crystals), and five elements' mean surface energies within 21% of measurement; compounds' are untested."}, "notes": ["The surface stress is rough: in our test on one face of a metal, it went from 0.8 to 1.9 N/m with the mesh and the thickness.", "The cut isn't flat, but goes round some atoms.", "The cut breaks 11.5 Na–Te (3.15 Å), 4.6 Zr–As (2.70 Å), 4.6 Zr–Te (2.96 Å) and 4.6 Zr–Zr (3.62 Å) bonds per nm², for the two new faces together.", "The slab's two sides differ, so its energy and stress are their means, and any pair of numbers is in the order of the terminations.", "The slab is bare and stoichiometric. A learned potential (PET-OMat) chose its cut and starting positions, from which r²SCAN+rVV10 relaxed it, with its middle held. A reconstruction may have been missed, and no other thickness was tried.", "The values leave out spin–orbit coupling."], "caution": "Some of these results are doubtful; see the notes after them.", "structure": {"cell": {"a": 4.007, "c": 32.237}, "sites": [["Na", "3a", 0, 0, 0], ["Zr", "6c", 0, 0, 0.1235], ["As", "3b", 0, 0, 0.5], ["Te", "6c", 0, 0, 0.2672]], "relaxed_in": "r²SCAN+rVV10", "starting_structure": "a calculated one from the Open Quantum Materials Database", "slab": {"atoms": 30, "thickness_A": 17.3, "surface_cell": {"a": 4.01, "b": 10.99, "gamma": 100.5}}}, "values": {"mean_surface_energy_J_per_m2": 0.99, "work_function_eV": [3.48, 5.02], "mean_tensile_surface_stress_averaged_over_directions_N_per_m": 0.3, "outer_atoms_move_out_from_slab_middle_A": [{"Te": 0.3}, {"Te": 0.28}]}, "ground_state": {"method": "r²SCAN+rVV10", "program": "dft", "energy_above_hull_meV_per_atom": 0, "magnetic_order": "none"}, "notes_on_the_results": {"notes": ["Those differ slightly, which adds to the error of any difference between the runs, and can by itself fail a check.", "Relaxing moves Na atoms by up to 1.1 Å, so the values are of a face that has rearranged, and may no longer end as it was cut."]}, "run_times": {"this_property": ["The learned potential PET-OMat, first guess at the structure, which DFT may not use (6 atoms): 8 s on 4 vCPUs (AMD EPYC).", "The learned potential PET-OMat, screening and relaxations of candidate slabs, 3 runs (at most 112 atoms): from 47 s (1 face) to 3.5 min (13 faces) on 16 vCPUs, summing to 5.2 min.", "r²SCAN+rVV10 relaxation in a fixed cell, 3 runs (cell with vacuum): from 14 s (12 atoms, 54 k-points, 5 steps) to 6.5 min (30 atoms, 36 k-points, 6 steps) on 16 vCPUs, summing to 7.4 min.", "r²SCAN+rVV10 single point (12 atoms, 112 k-points, cell with vacuum): 14 s on 16 vCPUs (AMD EPYC).", "r²SCAN+rVV10 single point, 5 runs: from 14 s (6 atoms, 1,330 k-points) to 94 s (30 atoms, 70 k-points, cell with vacuum) on 16 vCPUs, summing to 4.8 min.", "Together these used 4.7 vCPU-hours.", "These runs were for 3 cuts of its faces together."]}}